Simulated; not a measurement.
{"formula": "RhPdP", "space_group": "P4/nmm", "property": "band gap", "method": {"name": "HSE06, without phonons or spin–orbit coupling", "program": "dft", "known_error": "In our tests HSE06 closed several narrow gaps, of up to 0.3 eV, and an optical one of 0.75 eV. A zero can also be false where the real crystal has a lower symmetry."}, "caution": "The crystal's structure or ground state is in some doubt; see the notes after the results.", "structure": {"origin_choice": 2, "cell": {"a": 3.816, "c": 5.926}, "sites": [["Rh", "2a", 0.75, 0.25, 0], ["Pd", "2c", 0.25, 0.25, 0.39], ["P", "2c", 0.25, 0.25, 0.7701]], "relaxed_in": "r²SCAN", "starting_structure": "a guess, made by putting other elements into another crystal's structure, and relaxing or resizing it with learned potentials"}, "values": {"band_gap_eV": 0.0}, "ground_state": {"method": "r²SCAN", "program": "dft", "energy_above_hull_meV_per_atom": 13, "band_gap_eV": 0.0, "magnetic_order": "none"}, "notes_on_the_results": {"notes": ["The remaining notes are on the crystal's structure and ground state.", "The crystal lies 13 meV per atom above another structure of this formula, one built by analogy with a form of NbRhP, in space group Pnma."]}, "run_times": {"this_property": ["HSE06 single point with band energies (6 atoms, 245 k-points, bands at 8 k-points): 50 s on 16 vCPUs (Intel Xeon)."]}}